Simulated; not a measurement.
{"formula": "Ba2Np3Se8", "space_group": "C2/m", "property": "refractive index and optical absorption", "method": {"name": "r²SCAN+rVV10 by independent particles, moved to HSE06's gap, without excitons, local fields, phonons or spin–orbit coupling", "program": "dft", "known_error": "We have no test on magnets, and in our tests on 54 other crystals with direct gaps over 1.2 eV, it missed the refractive index measured below the gap by 3% on average."}, "notes": ["In a magnet one shift for all transitions is crude, and those within an ion's own shell, which colour many such crystals, are missing. Its magnetic order, with its orbitals, has less symmetry than the given structure, and so adds to any difference between polarisations. Domains, or warmth, would average that part out. With Np, spin–orbit coupling could lower the edge by anything from almost nothing to about 1.2 eV, and no value from this spectrum is corrected for that. If p, d or f levels of Np form a band edge, spin–orbit coupling mixes them, which can brighten a weak or forbidden transition, though not one that parity forbids, and can shrink the spread between polarisations. r²SCAN+rVV10 misplaces the f levels of Np, so the transitions from or to them are unreliable.", "Spin–orbit coupling, which is left out, splits a partly filled f shell, and may change the gap and this spectrum markedly.", "The onsets share the error of HSE06's gap. We have no test on such magnets, and in our tests on four magnetic dioxides of actinides HSE06 missed the measured gap by 0.3 eV on average.", "The remaining notes are on the crystal's structure and ground state.", "A partly filled 5f shell has several states in r²SCAN, and a calculation can end in one that is up to 0.1 eV per atom above the lowest, with another gap and another ranking of the magnetic orders.", "The ground state's moments on neptunium are the spins alone, without the orbital moments that spin–orbit coupling brings. The real moments on neptunium, and their order, may be quite different, or they may vanish.", "r²SCAN puts the filled 5f levels of neptunium too high and the empty ones too low, so the real gap may be much wider than r²SCAN's.", "r²SCAN+rVV10 can choose the wrong magnetic order, or give one to a crystal that really has none."], "structure": {"cell": {"a": 15.341, "b": 8.467, "c": 7.252, "beta": 109.08}, "sites": [["Ba", "4i", 0.2712, 0, 0.8342], ["Np", "2a", 0, 0, 0], ["Np", "4h", 0, 0.2569, 0.5], ["Se", "4i", 0.1044, 0, 0.4058], ["Se", "4i", 0.3831, 0, 0.5262], ["Se", "8j", 0.1077, 0.2271, 0.8962]], "relaxed_in": "r²SCAN+rVV10", "starting_structure": "a calculated one from the Alexandria database"}, "values": {"refractive_index_at_long_wavelengths": 2.42, "electronic_permittivity": 5.88, "refractive_index_at_589_nm": 2.84, "refractive_index_at_589_nm_by_polarisation": {"perpendicular to the bc plane": 2.54, "along c": 2.93, "along b": 3.02}, "birefringence_at_long_wavelengths": 0.2, "birefringence_at_589_nm": 0.478, "abbe_number": null, "onset_of_direct_absorption_at_1_per_μm_eV": 1.99, "onset_above_band_gap_eV": 0.07, "onset_of_direct_absorption_at_10_per_μm_eV": 2.3, "direct_absorption_at_589_nm_per_μm": 2.7, "efficiency_of_an_ideal_solar_cell_0.5_μm_thick_by_direct_absorption_percent": 22.1}, "ground_state": {"method": "r²SCAN+rVV10", "program": "dft", "energy_above_hull_meV_per_atom": 78, "magnetic_order": "antiferromagnetic"}, "notes_on_the_results": {"notes": ["Every transition is moved up by 0.97 eV, which makes the least direct gap 1.96 eV, as in HSE06. The band gap in HSE06 is 1.91 eV, and without phonons nothing is absorbed between the two.", "The transition across r²SCAN+rVV10's least direct gap is forbidden or nearly so: its Kane energy 2|p|²/m is under 0.01 eV. The first transition at that point whose mean Kane energy is 1 eV or more lies 2.48 eV higher.", "Some polarisation reaches 1 per μm at 1.97 eV, and at 2.26 eV all of them do, a spread of 0.29 eV. The first polarisation lies along b and the last at 4° from a, 90° apart.", "Up to 9 eV, the mean ε₂, smoothed by 0.1 eV, has peaks of 5.6 at 5.1 eV, 5.9 at 6.1 eV and 5.8 at 7.4 eV.", "Light of 589 nm lies above the direct gap, so the index there is the real part of a complex one, which we haven't tested and which can change fast with the wavelength. The mean index doesn't rise from 656 nm to 486, where it is 2.70 and 2.70, so it has no Abbe number.", "Sunlight (AM1.5G) offers 16.6 mA/cm² above the band gap of 1.91 eV, of which a film 500 nm thick on a mirror, with no reflection at its front, absorbs 14.9. With only the radiative loss of a perfect absorber with that gap, a film's efficiency would be 22.1%."]}, "run_times": {"this_property": ["HSE06 single point with band energies, with its SCF unconverged, 2 runs (26 atoms, 12 k-points, bands at 5 k-points, spin-polarised): 5.2 to 8.0 min each on 32 vCPUs (Intel Xeon).", "PBEsol+U single point, 2 runs (26 atoms, 3 k-points, spin-polarised): 5.0 to 7.8 min each on 4 vCPUs (Intel Xeon).", "PBEsol+U search for the lowest filling of the orbitals (26 atoms, 3 k-points, spin-polarised, light settings): 12 min on 4 vCPUs (Intel Xeon).", "HSE06 single point with band energies (26 atoms, 12 k-points, bands at 5 k-points, spin-polarised): 56 min on 32 vCPUs (Intel Xeon).", "r²SCAN+rVV10 single point with independent-particle optics, 2 runs (26 atoms, 64 k-points, spin-polarised): 12 min (1 k-point for the optics, 135 empty bands) and 2.8 h (244 empty bands, k·p interpolation between the k-points) on 16 vCPUs (Intel Xeon).", "Together these used 86 vCPU-hours."]}}